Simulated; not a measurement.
{"formula": "BaNiO3", "space_group": "P6_3/mmc", "property": "point defect", "of": {"defect": "K on Ba's site"}, "method": {"name": "r²SCAN supercell at one k-point, searched from several starting structures in PBEsol, relaxed in VASP, given its energies by single points in our DFT code, corrected for its size, and set against HSE06's band edges", "program": "VASP 6.6.1 for the supercells' structures, with our DFT code for their energies, our DFT code for the band edges and the permittivity, and pydefect 0.10.1 for the correction", "known_error": "Twenty-four acceptors' levels were 0.26 eV from measured ones on average, and mostly too deep; formation energies were 0.5 eV off for Schottky and Frenkel pairs, nearly all in halides, and a like calculation of neutral oxygen vacancies was 0.8 eV off. All those tests but the oxygen vacancies' had VASP's energies for the supercells, and not our DFT code's. The cells weren't relaxed again in our DFT code, which would usually change the energies only slightly."}, "notes": ["Charges from +1 to −1 were calculated, in a supercell of 60 atoms whose images lie 9.6 Å apart. There, at one mean-value k-point, away from Γ, VASP relaxed nine defect structures with PBEsol, and then, with r²SCAN, the best at each charge that the defect held. A relaxation stops, often at its first step in the second functional, once it is predicted to gain under 4 meV more in the first or 8 meV in the second, and that gain is counted. One that runs out of steps may have up to 50 meV left. The size correction (after Kumagai and Oba) uses a static permittivity of 12 to 103 by axis.", "The remaining notes are on the crystal's structure and ground state.", "The gap in r²SCAN is typically 20 to 30% too narrow, by our tests."], "caution": "Some of these results are doubtful; see the notes after them.", "structure": {"cell": {"a": 5.65, "c": 4.779}, "sites": [["Ba", "2c", "1/3", "2/3", 0.25], ["Ni", "2a", 0, 0, 0], ["O", "6h", 0.8533, 0.7066, 0.25]], "relaxed_in": "r²SCAN", "starting_structure": "a calculated one from the Materials Project"}, "values": {"host_band_gap_eV": 3.25, "stable_charges": [1, -1], "further_charges_may_be_stable": true, "transition_levels": [{"charges": "+1/-1", "above_valence_band_eV": null, "below_conduction_band_eV": null}], "formation_energy_with_fermi_level_at_valence_band_top_eV": {"+1": null, "-1": 2.51}, "formation_energy_with_fermi_level_in_mid_gap_eV": 0.89, "growth_for_these_energies": {"favours_the_defect": "most", "chemical_potentials_from_elements_at_0_K_eV": {"K": -1.87, "Ba": -5.13}, "in_equilibrium_with": ["O₂ gas at 1000 K and 1 bar", "solid KNi₂O₄ from our own calculations", "solid K₄Ni₃O₆ from the Materials Project"]}}, "ground_state": {"method": "r²SCAN", "program": "our DFT code", "energy_above_hull_meV_per_atom": 0, "magnetic_order": "none"}, "notes_on_the_results": {"notes": ["Aligned by the mean electrostatic potential, HSE06's valence-band top lies 1.19 eV below r²SCAN's, and its conduction-band bottom 0.45 eV above r²SCAN's, whose gap is 1.61 eV with the supercell's settings. Unless it is said below, a deep level stays put while those edges move, so its depth changes by that edge's shift.", "The formation energies and levels are from single points in our DFT code with r²SCAN, at the same k-point, on the structures that VASP relaxed: the perfect cell's and the defect's at charges of +1 and −1. The elements' energies are our DFT code's too, as the chemical potentials are. The structures, the spins, the orbitals that decide which states count and the trapped hole's binding are VASP's. So are r²SCAN's own gap and band edges above.", "The level (+1/−1) is where those two charges cross, but the charge 0 may be stable between them, since the search for a trapped hole found only one that has at most a quarter of its orbital on any one atom, and whose depth this method can't give. The charge of +1 may not be stable at all, since the state at a charge of 0 may lie lower.", "At a charge of −1, it has 12 O at 2.86 to 3.06 Å and 4 Ni at 3.48 Å, where Ba had 12 O at 2.83 to 3.01 Å and 4 Ni at 3.47 Å. At a charge of +1, it has 10 O at 2.59 to 2.95 Å, where Ba had 12 O at 2.83 to 3.01 Å (of which 2 O are now 3.37 to 3.41 Å away), and lies 0.4 Å off the site, and two O have formed a bond of 1.48 Å.", "These further numbers aren't settled. At a charge of 0 the search for a trapped hole found one that is bound by 0.28 eV, but only 24% of it lies on its leading atom. The distortion that traps the hole costs 0.59 eV, so that its light would peak at 2.39 eV.", "O₂ is taken as no richer than at 1000 K and 1 bar, and all else is at 0 K. With the Fermi level less than 0.74 eV below the conduction-band bottom its energy is below zero, so it would form until it had pushed the Fermi level back.", "The level (+1/−1) lies inside r²SCAN's own valence band, and would leave the gap if it moved with that edge to HSE06's. This K has no valence electron left to give once the defect's charge is −1, so at +1 the further holes are on the host's atoms. Only the nearest neighbours are listed, so longer bonds may be left out. The host's Ni may turn high-spin beside a defect, which wasn't sought, so lower states may have been missed. In such a compound of Ni, HSE06's gap may be too wide as well as too narrow, and the levels' depths err with it. The edges' error also passes into the formation energies of charged states, and of those with a shallow or localised carrier.", "With two or more holes, this defect may have a lower structure than the search found, since two O atoms can then bond, and not every pair was tried. So the values that this is likeliest to change aren't given, and the others are for the structures that were found.", "The remaining notes are on the crystal's structure and ground state.", "The crystal's relaxation began in space group P6_3mc with 10 atoms in the primitive cell, and ended within 0.03 Å of the higher symmetry of space group P6_3/mmc."]}, "run_times": {"this_property": ["Our DFT code, r²SCAN single point, 4 runs: from 7 s (10 atoms, 80 k-points) to 45 s (60 atoms, 1 k-point) on 4 vCPUs, summing to 84 s.", "Our DFT code, HSE06 single point with band energies (10 atoms, 80 k-points, bands at 2 k-points): 26 s on 16 vCPUs (AMD EPYC).", "Our DFT code, r²SCAN single point with band energies (10 atoms, 150 k-points, bands at 4 k-points): 11 s on 4 vCPUs (AMD EPYC).", "Our DFT code, r²SCAN DFPT Γ-point phonons, permittivity and Born charges with their ground state (10 atoms, 150 k-points, further k-points of its own for the field's response): 18 s on 16 vCPUs (AMD EPYC).", "Our DFT code, r²SCAN DFPT Γ-point phonons with their ground state (10 atoms, 576 k-points): 32 s on 16 vCPUs (AMD EPYC).", "pydefect, finite-size charge corrections, 16 runs: 2 to 3 s each on 4 vCPUs (AMD EPYC), summing to 36 s.", "Its runs, timed or not, include those on the perfect crystal, and any on an element, but not those behind its hull of competing phases."]}}